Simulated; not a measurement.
{"material": "amorphous Mo₅₆Fe₂₇Zr₁₁W₆", "nominal_atomic_percent": {"Fe": 27.0, "Mo": 56.0, "W": 6.0, "Zr": 11.0}, "how_its_cells_were_made": "The learned potential PET-OMat-S 1.0 cooled 6 melts of about 100 atoms (starting temperature 2100 to 2400 K) at 16 to 19 K/ps, with its pressure corrected to DFT's, to 45% of their starting temperature, and then to 300 K in a few ps. VASP, in r²SCAN at one k-point, with collinear spin from a ferromagnetic start, then relaxed each glass's atoms and volume at 0 K. So fast a quench leaves more disorder than a real glass has, and the composition may really crystallise or unmix.", "cell": "Number 6 of 6. One cell's values scatter about the glass's.", "atoms_in_the_cell": {"Fe": 27, "Mo": 56, "W": 6, "Zr": 11}, "structure": {"method": "A learned potential's quench, relaxed in r²SCAN by VASP.", "cubic_cell_side_angstrom": 11.617, "positions_angstrom": {"Fe": [[5.29, 11.49, 3.08], [2.69, 5.89, 6.01], [3.14, 7.3, 1.4], [7.52, 10.89, 6.56], [1.42, 2.25, 8.47], [4.17, 3.72, 0.02], [10.93, 9.6, 0.08], [5.94, 7.51, 1.91], [11.3, 3.58, 9.12], [8.33, 2.52, 3.52], [2.95, 9.6, 9.49], [10.01, 1.1, 2.77], [7.19, 9.54, 2.61], [7.13, 7.92, 11.52], [5.51, 0.29, 5.75], [9.31, 3.9, 7.55], [10.97, 9.99, 7.14], [4.2, 8.76, 11.57], [7.39, 5.91, 10.01], [0.85, 0.17, 6.51], [2.3, 3.78, 10.14], [3.91, 2.05, 5.12], [9.75, 5.61, 5.76], [1.8, 9.39, 11.53], [6.84, 10.04, 9.52], [9.75, 7.13, 11.13], [7.94, 5.76, 1.0]], "Mo": [[7.21, 8.61, 7.06], [5.52, 2.74, 6.88], [10.71, 5.31, 1.39], [7.69, 0.0, 4.18], [1.19, 9.4, 2.5], [1.85, 9.79, 7.2], [6.7, 3.67, 11.29], [7.41, 5.99, 7.44], [10.53, 7.4, 3.87], [0.29, 9.52, 4.85], [2.93, 7.61, 7.92], [7.62, 4.15, 5.41], [9.99, 10.26, 2.48], [5.18, 6.05, 0.06], [0.08, 2.92, 2.5], [2.7, 1.37, 11.04], [8.53, 8.1, 9.27], [1.63, 7.05, 3.51], [10.19, 6.05, 8.48], [8.47, 10.01, 0.04], [5.94, 10.36, 0.63], [6.36, 0.62, 8.26], [5.23, 1.54, 0.86], [1.5, 5.53, 8.47], [0.24, 4.98, 4.14], [0.21, 4.31, 6.69], [9.07, 7.89, 1.86], [3.08, 8.4, 5.29], [0.73, 0.17, 1.04], [0.11, 2.72, 11.56], [3.34, 11.09, 1.18], [2.71, 6.89, 10.51], [4.07, 9.15, 2.71], [8.09, 1.77, 6.48], [10.07, 0.03, 5.3], [9.36, 4.5, 10.61], [9.16, 4.88, 3.27], [0.49, 7.45, 0.85], [4.3, 6.56, 3.74], [4.62, 11.21, 10.18], [9.02, 3.06, 1.12], [5.16, 7.07, 6.41], [7.18, 0.95, 10.76], [5.08, 4.66, 5.28], [4.72, 2.38, 9.65], [0.28, 5.51, 10.74], [2.66, 4.2, 4.21], [0.53, 0.41, 3.67], [7.6, 0.63, 1.7], [2.99, 3.56, 7.11], [10.22, 2.96, 5.04], [1.42, 2.2, 5.35], [9.29, 2.03, 9.67], [9.65, 7.92, 6.71], [8.83, 9.33, 4.7], [4.76, 9.87, 7.3]], "W": [[10.77, 1.67, 7.35], [9.93, 0.54, 0.13], [5.78, 9.4, 4.8], [6.02, 2.13, 4.01], [7.17, 3.41, 8.77], [0.49, 7.16, 6.3]], "Zr": [[5.84, 4.39, 2.35], [0.56, 11.54, 9.66], [4.65, 5.1, 8.77], [5.45, 7.89, 9.38], [0.17, 8.29, 9.32], [3.0, 2.0, 2.48], [9.2, 11.02, 8.72], [3.33, 0.67, 7.72], [7.33, 6.88, 4.33], [2.14, 4.79, 1.35], [3.04, 11.14, 4.67]]}}, "density": {"method": "The volume that VASP's r²SCAN gave after the learned potential's quench.", "known_error": "Against 31 measured amorphous metals it was 3% high on average, and its root-mean-square error in a change was 9%.", "g_per_cm3": 9.52}}